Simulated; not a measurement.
{"formula": "Pb2HgO2I2", "space_group": "C2/m", "property": "phonon spectrum", "method": {"name": "harmonic phonons by finite displacements in r²SCAN+rVV10", "program": "The DFT code for the forces and phonopy 4.13 for the dynamical matrices, with our own scripts for the force constants, their interpolation and the sums", "known_error": "In our tests of r²SCAN on insulators without moments, the highest optical frequency at Γ, without any longitudinal shift, was typically 1.3% from the measured one (91 crystals) and the entropy at 298 K 1.2% (62), with nine in ten within about 6 and 4%, but one soft polar mode was 30% too low. Those tests had phonopy's usual interpolation, and not this one, which hasn't been tested against measurement. It's least sure for the softest sound waves, which it can make too stiff or too soft, and so for the displacements, above all in layers, chains or molecules."}, "notes": ["The force constants are from frozen waves at 6 distinct wavevectors, on a superlattice that is at least 8 Å across.", "The LO–TO splitting is from Born charges and ε∞ found by perturbation theory with r²SCAN.", "The optical frequencies at Γ are without the shift of the longitudinal modes.", "The sums over the modes are given whether or not the crystal survives to each temperature, and leave out anharmonicity and thermal expansion.", "An instability between the calculated wavevectors could be missed, as could a weak one to a uniform strain.", "The Debye temperature is that of a Debye spectrum with the same mean frequency, and can lie far from the usual one, which rests on the sound waves.", "Wavevectors q are in the reciprocal axes of the conventional cell.", "The vibrations are calculated without spin–orbit coupling, which can shift them with such heavy atoms.", "The remaining notes are on the crystal's structure and ground state.", "The gap in r²SCAN+rVV10 is typically 20 to 30% too narrow, by our tests.", "With spin–orbit coupling a gap in r²SCAN+rVV10 is usually too narrow, so it needn't be nearer the real one than the gap without."], "caution": "Some of these results are doubtful; see the notes after them.", "values": {"has_imaginary_modes": false, "highest_frequency_cm-1": 547, "optical_frequencies_at_gamma_cm-1": [45, 54, 55, 56, 59, 64, 64, 72, 78, 83, 114, 125, 246, 254, 306, 365, 473, 504], "highest_longitudinal_frequency_at_gamma_cm-1": 540, "frequencies_at_zone_boundary_cm-1": {"q = (0, 0, 1/2)": [21, 22, 35, 40, 47, 53, 58, 59, 64, 67, 76, 80, 90, 118, 124, 248, 256, 307, 413, 484, 507], "q = (1, 0, 1/2)": [26, 33, 39, 46, 54, 60, 61, 63, 63, 72, 82, 86, 96, 97, 127, 217, 277, 329, 342, 464, 547], "q = (1, 0, 0)": [28, 35, 36, 50, 54, 54, 58, 60, 66, 78, 81, 83, 91, 102, 127, 217, 279, 328, 343, 465, 543], "q = (1/2, 1/2, 1/2)": [34, 45, 55, 55, 62, 66, 67, 69, 76, 80, 84, 88, 93, 112, 120, 256, 282, 307, 329, 450, 514], "q = (1/2, 1/2, 0)": [40, 47, 55, 58, 59, 64, 66, 68, 77, 78, 87, 89, 93, 110, 122, 256, 281, 303, 335, 457, 514]}, "dispersion_cm-1": {"(ζ, 0, 0)": {"ζ = 0": [0, 0, 0, 45, 54, 55, 58, 64, 64, 72, 73, 83, 84, 114, 135, 246, 254, 306, 368, 473, 539], "ζ = 1/4*": [10, 13, 24, 46, 51, 53, 60, 62, 65, 70, 74, 83, 87, 112, 133, 238, 262, 307, 366, 474, 538], "ζ = 1/2*": [19, 22, 44, 48, 48, 53, 59, 60, 66, 69, 76, 83, 94, 107, 131, 228, 270, 312, 360, 473, 539], "ζ = 3/4*": [27, 27, 43, 50, 53, 54, 56, 65, 66, 71, 78, 81, 97, 102, 128, 220, 277, 321, 351, 468, 542], "ζ = 1": [28, 35, 36, 50, 54, 54, 58, 60, 66, 78, 81, 83, 91, 102, 127, 217, 279, 328, 343, 465, 543]}, "(0, ζ, 0)": {"ζ = 0": [0, 0, 0, 54, 55, 56, 58, 59, 64, 72, 79, 83, 85, 114, 125, 254, 306, 335, 365, 473, 504], "ζ = 1/4*": [28, 31, 44, 52, 56, 59, 67, 69, 72, 75, 84, 84, 92, 109, 117, 255, 290, 328, 351, 467, 503], "ζ = 1/2*": [41, 44, 53, 58, 61, 63, 67, 68, 76, 80, 86, 88, 93, 109, 122, 258, 275, 314, 328, 455, 514], "ζ = 3/4*": [35, 42, 51, 55, 60, 62, 67, 73, 79, 80, 82, 86, 88, 89, 125, 248, 271, 323, 333, 454, 533], "ζ = 1": [28, 35, 36, 50, 54, 54, 58, 60, 66, 78, 81, 83, 91, 102, 127, 217, 279, 328, 343, 465, 543]}, "(0, 0, ζ)": {"ζ = 0": [0, 0, 0, 45, 54, 55, 57, 64, 64, 66, 72, 83, 93, 114, 125, 246, 254, 306, 417, 473, 507], "ζ = 1/8*": [7, 8, 12, 46, 51, 54, 60, 62, 65, 65, 72, 83, 93, 115, 125, 247, 255, 306, 417, 475, 507], "ζ = 1/4*": [14, 15, 23, 46, 46, 53, 60, 61, 65, 66, 73, 82, 91, 116, 125, 247, 255, 306, 415, 478, 507], "ζ = 3/8*": [19, 20, 31, 42, 47, 53, 59, 60, 65, 67, 74, 81, 90, 118, 124, 248, 255, 307, 414, 482, 507], "ζ = 1/2": [21, 22, 35, 40, 47, 53, 58, 59, 64, 67, 76, 80, 90, 118, 124, 248, 256, 307, 413, 484, 507]}}, "density_of_states": {"bin_width_cm-1": 40, "percent_of_modes": [8, 40, 20, 4, 0, 1, 7, 5, 4, 1, 0, 5, 3, 2]}, "mean_frequency_cm-1": 153, "mean_frequency_by_element_cm-1": {"Pb": 73, "Hg": 85, "O": 350, "I": 71}, "debye_temperature_of_the_mean_frequency_K": 294, "widest_gap_cm-1": 82, "branch_groups": [{"branches": 15, "range_cm-1": [0, 135], "kinetic_energy_percent": {"I": 40, "Pb": 40, "Hg": 19}}, {"branches": 4, "range_cm-1": [217, 418], "kinetic_energy_percent": {"O": 98}}, {"branches": 1, "range_cm-1": [450, 484], "kinetic_energy_percent": {"O": 99}}, {"branches": 1, "range_cm-1": [503, 547], "kinetic_energy_percent": {"O": 90}}], "zero_point_energy_meV_per_atom": 28.5, "vibrational_free_energy_meV_per_atom": {"50 K": 27, "100 K": 19, "200 K": -10, "298 K": -49, "600 K": -212, "1000 K": -487}, "vibrational_entropy_J_per_K_mol_atoms": {"50 K": 9.5, "100 K": 20.2, "200 K": 33.8, "298 K": 42.8, "600 K": 59.5, "1000 K": 72.1}, "isochoric_heat_capacity_J_per_K_mol_atoms": {"50 K": 12.8, "100 K": 17.6, "200 K": 21.6, "298 K": 23.2, "600 K": 24.4, "1000 K": 24.8}, "isochoric_specific_heat_at_298_K_J_per_g_K": 0.18, "mean_on_site_force_constant_N_per_m": {"Pb": 85, "Hg": 174, "O": 127, "I": 41}, "rms_displacement_along_one_axis_at_298_K_Å": {"Pb": 0.118, "Hg": 0.119, "O": 0.112, "I": 0.125}, "rms_displacement_along_one_axis_at_0_K_Å": {"Pb": 0.038, "Hg": 0.038, "O": 0.061, "I": 0.045}, "rms_displacement_by_axis_at_298_K_Å": {"Pb": {"a": 0.112, "b": 0.121, "c": 0.115}, "Hg": {"a": 0.091, "b": 0.123, "c": 0.123}, "O": {"a": 0.098, "b": 0.114, "c": 0.112}, "I": {"a": 0.122, "b": 0.118, "c": 0.134}}}, "structure": {"cell": {"a": 12.11, "b": 4.097, "c": 8.621, "beta": 123.05}, "sites": [["Pb", "4i", 0.19, 0, 0.7847], ["Hg", "2a", 0, 0, 0], ["O", "4i", 0.1895, 0, 0.056], ["I", "4i", 0.4264, 0, 0.6574]], "relaxed_in": "r²SCAN+rVV10", "starting_structure": "a calculated one, made by putting other elements into a structure from the Materials Project or the Crystallography Open Database and relaxing it with the learned potential PET-OMat"}, "ground_state": {"method": "r²SCAN+rVV10", "program": "dft", "energy_above_hull_meV_per_atom": 0, "magnetic_order": "none"}, "notes_on_the_results": {"notes": ["For the interpolation, each force constant, apart from the dipoles' part, which is summed by Ewald's method, is shared among its pair's periodic images, with weights that fall as the seventh power of their distance, and the shares are then adjusted to meet Born and Huang's conditions of rotational invariance and zero stress. That leaves the modes at the superlattice's own wavevectors as they were calculated.", "The zone's boundary is listed only where a wave doubles the cell. The softest mode there has 63% of its kinetic energy on Pb, 21% on Hg and 12% on I, and moves the atoms mostly along b. Pb moves furthest.", "The displacements are rough, since they rest on long waves that slide layers, chains or molecules past one another.", "The dispersion's lines are in the reciprocal axes of the conventional cell, and run from Γ up to the wave that doubles the primitive cell. A point with * is interpolated, which is least sure for the lowest branches, and can make a real mode imaginary, or an imaginary one real. At ζ = 0 the longitudinal modes have their shift for that direction. On a superlattice under 10 Å across, a low mode with * can be off by half or more, as one was in our test of HfVGe."]}, "run_times": {"this_property": ["r²SCAN+rVV10 single point (7 atoms, 192 k-points): 37 s on 4 vCPUs (Intel Xeon).", "r²SCAN+rVV10 single point, 64 runs: from 8 s (7 atoms, 192 k-points) to 38 s (14 atoms, 96 k-points) on 16 vCPUs, summing to 24 min.", "r²SCAN DFPT permittivity and Born charges with their ground state (7 atoms, 108 k-points, further k-points of its own for the field's response): 41 s on 16 vCPUs (Intel Xeon).", "phonopy, phonon spectrum and thermal properties from given force constants (7 atoms): 3 s on 4 vCPUs (AMD EPYC).", "phonopy, phonon spectrum and thermal properties from given force constants (7 atoms): 14 s on 1 vCPU (Intel Xeon).", "phonopy, phonon density of states from given force constants (7 atoms): 6 s on 1 vCPU (Intel Xeon).", "phonopy, phonon dispersion from given force constants (7 atoms): 1 s on 1 vCPU (Intel Xeon).", "Together these used 6.7 vCPU-hours."]}}